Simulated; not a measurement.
{"formula": "Zn3FeO4", "space_group": "Amm2", "property": "magnetic ground state among collinear orders", "method": {"name": "r²SCAN+U (U = 2.5 eV on Fe)", "program": "dft", "known_error": "On oxides and halides with a U in our tests, it told rightly whether a magnet has a net moment or is an antiferromagnet in 158 of 184, missed measured ordered moments by 0.3 μB on average, and gave an order to 10 of 11 that really have none. Its competing phases and elements may have used any of our builds. Put on one zero, their energies agreed within 0.13 meV per atom in nine of ten, but about one magnetic run in fifty ended in another state."}, "notes": ["The moments are spins alone, and a site's is that within a sphere whose radius is about 0.4 of its atom's shortest bond.", "A label such as O3 counts that element's sites, in the structure's order."], "caution": "Some of these results are doubtful; see the notes after them.", "values": {"magnetic_order": "antiferromagnetic", "kind_of_order_is_decided_in_this_method": true, "net_moment_μB_per_formula_unit": 0.0, "site_moments_μB": {"Fe": [3.3, -3.3], "O3": [0.04, -0.04]}, "list_of_orders": [{"order": "the ground state's order (spins opposed in all of the Fe–Fe pairs at 3.21 Å and none at 5.67 Å)", "energy_meV_per_magnetic_atom": -47}, {"order": "spins opposed in all of the Fe–Fe pairs at 3.21 Å and half at 5.67 Å", "energy_meV_per_magnetic_atom": -46}, {"order": "spins opposed in all of the Fe–Fe pairs at 3.21 Å and all at 5.67 Å", "energy_meV_per_magnetic_atom": -45}, {"order": "spins opposed in half of the Fe–Fe pairs at 3.21 Å and none at 5.67 Å", "energy_meV_per_magnetic_atom": -24}, {"order": "parallel spins", "energy_meV_per_magnetic_atom": 0}]}, "structure": {"cell": {"a": 3.194, "b": 6.396, "c": 9.383}, "sites": [["Zn", "2a", 0, 0, 0], ["Zn", "4e", 0.5, 0.2541, 0.246], ["Fe", "2a", 0, 0, 0.4916], ["O", "2b", 0.5, 0, 0.3626], ["O", "2b", 0.5, 0, 0.8745], ["O", "4d", 0, 0.251, 0.1234]], "relaxed_in": "r²SCAN+U (U = 2.5 eV on Fe)", "starting_structure": "a calculated one from the Alexandria database"}, "ground_state": {"method": "r²SCAN+U", "program": "dft", "energy_above_hull_meV_per_atom": 35}, "notes_on_the_results": {"notes": ["By their coarse meshes of k-points, the list's energies can be several meV off.", "The lowest calculated mixture of competing phases rests on the fitted energy of Fe, with which that metal's compounds are usually off by 0.1 eV for each of its atoms, and seldom by over 0.3. Alloys and other metal-rich compounds of Fe are left out in r²SCAN+U, and one of them might lower the mixture.", "Spins are opposed in all of the Fe–Fe pairs at 3.19 Å. The spins form alternating (100) layers, 3.2 Å apart.", "This is the lowest state found from eight collinear starts. The list's distances and energies, per Fe, are from rougher runs with fewer k-points, on the structure relaxed from parallel spins. With the two compared states relaxed and with the full k-points, this state lies 49 meV per Fe below parallel spins. The list leaves out further states, from +0.2 up.", "The electrons with a U may settle in several states, and this is the lowest that a search found in this cell. A run that starts from free atoms' orbitals, with high parallel spins, ends instead in another metallic state. That lies 5 meV per atom above the lowest state that a search of the orbitals finds, with both on a starting guess that a learned potential had relaxed and DFT hadn't.", "The crystal comes out as a metal with its U, which suits insulators: a U favours moments, and an order of charges or orbitals that would open a gap can be missed."]}}